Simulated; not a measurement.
{"formula": "LaGaTiO5", "space_group": "C2/c", "property": "electric field gradients and quadrupole couplings", "method": {"name": "r²SCAN", "program": "dft", "known_error": "In our tests on 74 crystals, 83 quadrupole couplings of various elements lay typically 10% from the measured ones, and within 25% four times in five, though small ones can be far off."}, "notes": ["The gradients are for atoms at rest. Vzz is the tensor's principal value of largest size. A coupling is the size of eQVzz/h, for the isotope's tabulated quadrupole moment Q (Stone, IAEA, INDC(NDS)-0833, 2021). A site's number counts its element's sites in the structure's order.", "The remaining notes are on the crystal's structure and ground state.", "In a wide-gap oxide of Ti, V, Nb, Ta, Mo or W, the gap in r²SCAN is typically 0 to 15% below the measured edge of absorption, by our tests."], "values": {"sites": {"La": {"Vzz_1e21_V_per_m2": 26.5, "asymmetry": 0.05, "isotope": "139La", "quadrupole_coupling_size_MHz": 132, "highest_NQR_line_MHz": 28.3}, "Ga": {"Vzz_1e21_V_per_m2": 3.04, "asymmetry": 0.06, "Vzz_axis": "at 65° to its shortest bond (to O)", "isotope": "69Ga", "quadrupole_coupling_size_MHz": 12.6, "highest_NQR_line_MHz": 6.29}, "Ti": {"Vzz_1e21_V_per_m2": -5.34, "asymmetry": 0.46, "isotope": "49Ti", "quadrupole_coupling_size_MHz": 31.9, "highest_NQR_line_MHz": 6.68}, "O1": {"Vzz_1e21_V_per_m2": -1.59, "asymmetry": 0.16, "isotope": "17O", "quadrupole_coupling_size_MHz": 0.987, "highest_NQR_line_MHz": 0.295}, "O2": {"Vzz_1e21_V_per_m2": 5.08, "asymmetry": 0.02, "isotope": "17O", "quadrupole_coupling_size_MHz": 3.14, "highest_NQR_line_MHz": 0.943}, "O3": {"Vzz_1e21_V_per_m2": 5.05, "asymmetry": 0.06, "isotope": "17O", "quadrupole_coupling_size_MHz": 3.13, "highest_NQR_line_MHz": 0.938}}}, "structure": {"cell": {"a": 6.709, "b": 9.115, "c": 7.216, "beta": 112.3}, "sites": [["La", "4e", 0, 0.3304, 0.25], ["Ga", "4e", 0, 0.6842, 0.25], ["Ti", "4a", 0, 0, 0], ["O", "4e", 0, 0.0655, 0.25], ["O", "8f", 0.1034, 0.2029, 0.5965], ["O", "8f", 0.1937, 0.4435, 0.9256]], "relaxed_in": "r²SCAN", "starting_structure": "a calculated one from the Alexandria database"}, "ground_state": {"method": "r²SCAN", "program": "dft", "energy_above_hull_meV_per_atom": 30, "magnetic_order": "none"}, "notes_on_the_results": {"notes": ["By Löwdin's projections, Ga's p orbital along the axis of Vzz holds 0.43 electrons, and the two across it 0.45 each on average. These counts move charge from anions to cations, so they compare only between sites with like neighbours, and to about 0.03 electron. In our tests an imbalance of under 0.2 electron followed the gradient poorly."]}, "run_times": {"this_property": ["r²SCAN single point with electric field gradients (16 atoms, 192 k-points): 8 s on 16 vCPUs (AMD EPYC).", "r²SCAN single point (16 atoms, 192 k-points): 11 s on 16 vCPUs (AMD EPYC).", "Together these used 5.1 vCPU-minutes."]}}